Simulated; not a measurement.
{"title": "Al(CH₃)₂* → AlCH₃* + CH₃*, at two bonded surface atoms (Ga–CH₃ and Sb–Al(CH₃)₂) on GaSb(110)", "sort": "decomposition of an adsorbed fragment", "process": "epitaxy on GaSb from the vapour, or its doping, pretreatment or contamination", "equation": "Al(CH₃)₂* → AlCH₃* + CH₃*", "surface": "GaSb(110): unreconstructed, and the face of cleavage rather than the usual one of growth. It is clean but for the reacting site. The site is two bonded surface atoms (Ga and Sb), of which the first bears CH₃ and the second Al(CH₃)₂. In the equation, * marks a group on the surface.", "series": [{"series": "decomposition of an adsorbed fragment, as the reaction changes (crystal: GaSb; face: (110); cover of the other sites: none; site: two bonded surface atoms; group's atom: the anion; other atom's group: CH₃)", "what_changes": "the reaction", "here": "Al(CH₃)₂* → AlCH₃* + CH₃*, at two bonded surface atoms (Ga–CH₃ and Sb–Al(CH₃)₂)"}, {"series": "decomposition of an adsorbed fragment, as the crystal changes (reaction: Al(CH₃)₂* → AlCH₃* + CH₃*; face: (110); cover of the other sites: none; site: two bonded surface atoms; group's atom: the anion; other atom's group: CH₃)", "what_changes": "the crystal", "here": "GaSb, at two bonded surface atoms (Ga–CH₃ and Sb–Al(CH₃)₂)"}], "method": {"slab": "The slab has 5 atomic layers, and was built at the bulk's r²SCAN+rVV10 lattice constants. Its lowest layer is held, as is the underside's ending of H. The top's reconstruction and cover were chosen, and weren't tested against others. For this record DFT relaxed all but the 24 held atoms of the slab's 85 (AlGa₃₀Sb₃₀C₃H₂₁), in a periodic cell of 12.95 by 12.21 Å at 90° (1.58 nm²) that is 27.5 Å high.", "dft": "Plane-wave PAW DFT in our DFT code, with a cutoff of 510 eV (around which the plane waves fade out), a 2×2 mesh of k-points shifted from Γ by 0.5 and 0.5 of a step, Gaussian smearing of 0.02 eV and a dipole correction. Structures were converged on r²SCAN+rVV10's own forces, to 0.03 eV/Å unless a doubt says otherwise, by our optimiser, in which a learned potential only chooses the next point. Each energy is then a single point with a search for lower electronic states, magnetic ones included. The values in HSE06-D3(BJ), rev-vdW-DF2, RPBE and ωB97M-V are such single points on r²SCAN+rVV10's structures, and not those methods' own minima or saddles. RPBE has no dispersion term, so can put a state that dispersion binds, as it does a large adsorbed molecule, far too high.", "search": "Paths were searched with the potential PET-MAD (PET-MAD-S 1.6, learned from r²SCAN without spin), with D3(BJ) added. From 11 choices of reacting atoms it relaxed 108 poses with the bonds half made, tried to climb from 16 of them to saddles, and drove the bonds from 10 other starts, and found 13 paths, repeats included. The choices were of these sorts: the group's CH₃ moves to a surface Ga atom that is bonded to its site, and its Al atom bonds to a surface Ga atom that is bonded to its site; the group's CH₃ moves to a surface Ga atom that is bonded to its site, and its Al atom bonds to a surface Sb atom that is two bonds from its site; the group's CH₃ moves to a surface Ga atom that is three or more bonds from its site, and its Al atom bonds to a surface Ga atom that is bonded to its site; the group's CH₃ moves to a surface Ga atom that is three or more bonds from its site, and its Al atom bonds to a surface Sb atom that is two bonds from its site; the group's CH₃ moves to a surface Sb atom that is two bonds from its site, and its Al atom bonds to a surface Ga atom that is bonded to its site. 3 of the lowest paths were then tried in DFT. The record gives one that runs downhill from the gas if there is one, and otherwise the lowest, preferring those without side reactions. Each saddle has a negative curvature in DFT, and was followed down on both sides. A lower path, or another reaction altogether, may exist. For the starting surface, DFT also began from a like step's form, with this step's elements put in and relaxed on a learned potential.", "zero_point_terms": "They are harmonic, from the vibrations of 15 atoms at and around the reacting bonds, with all the others held. Each is for r²SCAN+rVV10's own states, and needn't suit a method whose value is between others.", "warnings": "The optimiser's points go through the program's interface for dynamics, which can warn of a trajectory's energy whenever the search jumps to an unrelated structure. A real change of electronic state at a given structure shows against its single point, and is then listed as a doubt."}, "known_errors": ["This sort of step missed our check against measurements. Against a barrier that we estimated from the measured lifetime of SiH₃ on Si(001) and an assumed prefactor, with zero-point terms added and the lowest of our mechanisms, r²SCAN+rVV10 was 0.34 eV too low (36% of its size). On the same structures the error was 0.34 eV (37%) in HSE06-D3(BJ), 0.53 eV (56%) in rev-vdW-DF2, 0.40 eV (43%) in RPBE.", "In 94 random steps of this kind, a second search with two to four times the tries found a path more than 0.1 eV lower, or one with no barrier, in 6, where barriers averaged 1.0 eV. Six slower ones hadn't ended, and neither search can find a mechanism that wasn't among its routes.", "On our structures, mostly of non-metals, VASP's single points repeated 133 of r²SCAN+rVV10's barriers to 0.008 eV on average (1% of their mean size), and 159 reaction energies to 0.012 eV (1%). A finer k-mesh moved such values by under 0.01 eV on average (under 1%), and by 0.17 eV at most.", "Energies are electronic ones, extrapolated to no smearing, with no zero-point, thermal or entropy terms and no spin–orbit coupling. They hold for this slab and coverage, and the slab's size wasn't varied for this case."], "doubts": ["Some of these results are doubtful; see the notes after them."], "reacting_bonds": {"site_and_mechanism": "the group's CH₃ moves to a surface Ga atom that is bonded to its site, and its Al atom bonds to a surface Ga atom that is bonded to its site", "bonds_to_break": ["Al77–C82"], "bonds_free_to_break_or_stay": ["Sb4–Ga7"]}, "outcome": "One saddle was found on the path.", "values": [{"quantity": "barrier", "definition": "The energy of the saddle less that of the surface before the step.", "eV": {"r²SCAN+rVV10": 0.58, "HSE06-D3(BJ)": 0.58, "rev-vdW-DF2": 0.64, "RPBE": 0.65, "ωB97M-V": 0.61}, "agreement": "The slab's 4 methods with dispersion span 0.06 eV, or 10% of r²SCAN+rVV10's value.", "zero_point_term_to_add_eV": {"r²SCAN+rVV10": 0.01}}, {"quantity": "reverse barrier", "definition": "The energy of the saddle less that of the path's end.", "eV": {"r²SCAN+rVV10": 0.04, "HSE06-D3(BJ)": 0.05, "rev-vdW-DF2": 0.11, "RPBE": 0.1, "ωB97M-V": 0.03}, "agreement": "The slab's 4 methods with dispersion span 0.08 eV.", "zero_point_term_to_add_eV": {"r²SCAN+rVV10": 0.0}}, {"quantity": "reaction energy", "definition": "The energy of the path's end less that of the surface before the step. It's negative where the step releases energy. The product is the minimum in which this path ends, and may not be the lowest.", "eV": {"rev-vdW-DF2": 0.54, "RPBE": 0.54, "ωB97M-V": 0.59}, "zero_point_term_to_add_eV": {"r²SCAN+rVV10": 0.01}}, {"quantity": "reaction energy to the lowest product found", "definition": "The same equation's energy, to the lowest product of a separate search over sites and conformers, which a learned potential proposed and DFT relaxed. No path to that product was calculated. This case's series take this value. Its route or site, before it relaxed: the group's CH₃ moves to a surface Ga atom that is bonded to its site, and its Al atom bonds to a surface Sb atom that is two bonds from its site. In it Sb5 is bonded to Ga17, Ga8, Ga9 and Al77; Ga7 is bonded to C82, Sb6, Sb19 and Sb4; Al77 is bonded to C78, Sb4, Sb5 and Sb14; C82 is bonded to H83, H84, H85 and Ga7.", "eV": {"r²SCAN+rVV10": 0.4, "HSE06-D3(BJ)": 0.35, "rev-vdW-DF2": 0.38, "RPBE": 0.51}, "agreement": "The slab's 3 methods with dispersion agree on the sign, and span 0.05 eV, or 13% of r²SCAN+rVV10's value. RPBE, without dispersion, has the same sign as r²SCAN+rVV10."}], "rate_constants": {"about": "log₁₀ of rates in s⁻¹ over one saddle at one site, by harmonic transition-state theory. Each takes its method's energies, and r²SCAN+rVV10's quantum vibrations of the atoms that the zero-point terms cover, with those under 50 cm⁻¹ raised to that. The spread is that of the methods with dispersion. It isn't the whole error, since tunnelling, other paths, anharmonic motion and the other atoms' entropy are left out. None is given where a barrier is too low for the theory, or from a molecule that the method binds by under 3kT. They haven't been checked against measurements, and aren't rates of growth or etching.", "tables": [{"of": "From the surface before the step over the saddle.", "rates": [{"celsius": 400, "log10_per_second": {"r²SCAN+rVV10": 7.8, "HSE06-D3(BJ)": 7.7, "rev-vdW-DF2": 7.3, "RPBE": 7.2, "ωB97M-V": 7.5}, "spread_in_decades": 0.5}, {"celsius": 550, "log10_per_second": {"r²SCAN+rVV10": 8.6, "HSE06-D3(BJ)": 8.5, "rev-vdW-DF2": 8.2, "RPBE": 8.1, "ωB97M-V": 8.4}, "spread_in_decades": 0.4}, {"celsius": 700, "log10_per_second": {"r²SCAN+rVV10": 9.1, "HSE06-D3(BJ)": 9.1, "rev-vdW-DF2": 8.8, "RPBE": 8.7, "ωB97M-V": 8.9}, "spread_in_decades": 0.3}]}, {"of": "Backwards from the path's end over the saddle.", "rates": [{"celsius": 400, "log10_per_second": {"r²SCAN+rVV10": 11.5, "HSE06-D3(BJ)": 11.5, "rev-vdW-DF2": 11.0, "RPBE": 11.1, "ωB97M-V": null}}, {"celsius": 550, "log10_per_second": {"r²SCAN+rVV10": 11.6, "HSE06-D3(BJ)": 11.5, "rev-vdW-DF2": 11.2, "RPBE": 11.2, "ωB97M-V": null}}, {"celsius": 700, "log10_per_second": {"r²SCAN+rVV10": 11.6, "HSE06-D3(BJ)": 11.6, "rev-vdW-DF2": 11.3, "RPBE": 11.3, "ωB97M-V": null}}]}]}, "notes": ["DFT reached a form of the surface 0.09 eV below the one that it began from, and energies count from the lower. A state that doesn't share that form may be too high by about as much."], "states": {"about": "All of these are r²SCAN+rVV10's, unless a key names another method. An atom's number is its place in the cell, and a bonded neighbour is any atom within about 1.3 times the sum of the covalent radii, which at a saddle can be a mere contact. Energies count from the surface before the step, with any arriving gas far away. An imaginary wavenumber is from DFT's curvature along a direction that the optimiser's model gave, so its size is a lower limit. A slab's gap and edges are those of the whole thin slab at its k-points, surface states and underside included, so they aren't the material's own. Those points omit Γ, so they can overstate even the slab's gap, and serve only to compare states. The dipole is the whole cell's, and is positive where its positive end is on top.", "in_order": [{"state": "the surface before the step", "is": "a minimum", "energy_eV": 0.0, "lengths_Å": {"C82–Ga7": 4.94, "Al77–Ga7": 3.37, "Al77–C82": 1.97, "Sb4–Ga7": 2.6}, "bonded_neighbours_Å": {"Sb4": "Ga7 2.60, Ga16 2.65, Ga8 2.77, Al77 2.78", "Ga7": "Sb19 2.55, Sb4 2.60, Sb6 2.60", "Al77": "C78 1.95, C82 1.97, Sb4 2.78, Sb6 2.89", "C82": "H85 1.09, H84 1.10, H83 1.10, Al77 1.97"}, "bader_charges_e": {"Sb4": -0.73, "Ga7": 0.33, "Al77": 2.18, "C82": -0.74}, "gap_eV": {"r²SCAN+rVV10": 1.36, "HSE06-D3(BJ)": 1.71}, "band_edges_from_the_vacuum_eV": {"r²SCAN+rVV10": {"highest_filled": -4.9, "lowest_empty": -3.54}, "HSE06-D3(BJ)": {"highest_filled": -5.07, "lowest_empty": -3.35}}, "dipole_e_Å": 0.16}, {"state": "the path's start", "is": "a minimum", "energy_eV": 0.0, "lengths_Å": {"C82–Ga7": 4.24, "Al77–Ga7": 3.38, "Al77–C82": 1.95, "Sb4–Ga7": 2.6}}, {"state": "the saddle", "is": "a saddle", "energy_eV": 0.58, "lengths_Å": {"C82–Ga7": 2.04, "Al77–Ga7": 2.67, "Al77–C82": 2.7, "Sb4–Ga7": 2.71}, "angles_deg": {"Al77–C82–Ga7": 67, "Sb4–Ga7–C82": 100, "C82–Al77–Ga7": 45, "Sb4–Ga7–Al77": 59}, "imaginary_wavenumber_per_cm": 77, "bonded_neighbours_Å": {"Sb4": "Ga16 2.62, Ga7 2.71, Ga8 2.76, Al77 2.66", "Ga7": "C82 2.04, Sb19 2.56, Sb4 2.71, Sb6 2.71, Al77 2.67", "Al77": "C78 1.94, Sb4 2.66, Sb6 2.68, Ga7 2.67", "C82": "H83 1.09, H85 1.09, H84 1.10, Ga7 2.04"}, "bader_charges_e": {"Sb4": -0.86, "Ga7": 0.5, "Al77": 2.04, "C82": -0.47}, "gap_eV": {"r²SCAN+rVV10": 1.32, "HSE06-D3(BJ)": 1.68}, "dipole_e_Å": 0.32}, {"state": "the path's end", "is": "a minimum", "lengths_Å": {"C82–Ga7": 1.99, "Al77–Ga7": 2.92, "Al77–C82": 3.38, "Sb4–Ga7": 2.71}, "bonded_neighbours_Å": {"Sb4": "Ga16 2.63, Ga7 2.71, Ga8 2.78, Al77 2.64", "Ga7": "C82 1.99, Sb19 2.58, Sb4 2.71, Sb6 2.71", "Al77": "C78 1.94, Sb4 2.64, Sb6 2.66", "C82": "H83 1.09, H85 1.09, H84 1.09, Ga7 1.99"}, "bader_charges_e": {"Sb4": -0.88, "Ga7": 0.59, "Al77": 1.93, "C82": -0.4}, "gap_eV": {"r²SCAN+rVV10": 1.25, "HSE06-D3(BJ)": 1.59}, "dipole_e_Å": 0.29}]}, "structures": {"about": "Positions in Å of the reacting groups and the atoms that hold them, with the vacuum along +z. The slab is periodic in its plane, so two bonded atoms may be printed a cell apart. The minima and saddles are r²SCAN+rVV10's.", "the path's start": "Sb4 2.10 4.43 16.12; Sb6 -2.05 4.41 16.11; Ga7 0.02 5.79 15.34; Ga8 4.41 5.97 16.20; Ga16 2.12 2.97 13.90; Sb19 0.02 7.74 13.70; Al77 0.09 3.47 17.80; C78 0.04 1.50 17.81; C82 -0.01 4.58 19.40; H83 -0.91 4.36 19.98; H84 0.85 4.39 20.05; H85 -0.01 5.65 19.18", "the saddle": "Sb4 2.12 4.44 16.02; Sb6 -2.06 4.44 15.97; Ga7 0.04 6.14 15.79; Ga8 4.40 5.98 16.21; Ga16 2.13 2.95 13.86; Sb19 0.03 7.69 13.75; Al77 0.03 4.22 17.64; C78 -0.07 3.79 19.53; C82 0.00 6.92 17.68; H83 -0.93 7.48 17.77; H84 0.07 6.29 18.58; H85 0.85 7.60 17.73", "the path's end": "Sb4 2.09 4.45 16.02; Sb6 -2.02 4.48 15.94; Ga7 0.05 6.24 15.94; Ga8 4.41 5.96 16.24; Ga16 2.11 2.98 13.84; Sb19 0.03 7.64 13.78; Al77 0.01 3.78 17.51; C78 -0.07 3.56 19.44; C82 -0.01 7.16 17.70; H83 -0.94 7.72 17.78; H84 0.04 6.47 18.55; H85 0.83 7.85 17.78"}, "notes_on_the_results": {"doubts": ["As relaxed, the surface differs from the surface as it was built and described: it has gained 1 Sb–Al bond."]}, "run_times": ["relaxations with the learned potential PET-MAD and D3(BJ) (85 atoms): 127 s on 8 vCPUs (AMD EPYC).", "search for the step's paths with the learned potential PET-MAD and D3(BJ) (85 atoms): 2,280 s on 16 vCPUs (AMD EPYC).", "r²SCAN+rVV10 relaxation in our DFT code, with the learned potential PET-MAD choosing the steps, 5 runs (85 atoms): 119 to 297 s each on 16 vCPUs (AMD EPYC, AMD EPYC 9755, Intel Xeon).", "r²SCAN+rVV10 single point in our DFT code, with a search for lower electronic states, 8 runs (85 atoms): 163 to 435 s each on 16 vCPUs (AMD EPYC, AMD EPYC 9755, Intel Xeon).", "r²SCAN+rVV10 search for saddles and their ends in our DFT code, with the learned potential PET-MAD choosing the steps (85 atoms): 1,737 s on 16 vCPUs (Intel Xeon).", "rev-vdW-DF2 single point in our DFT code, with a search for lower electronic states, 2 runs (85 atoms): 217 to 316 s each on 16 vCPUs (AMD EPYC 9755, Intel Xeon).", "RPBE single point in our DFT code, with a search for lower electronic states, 2 runs (85 atoms): 141 to 217 s each on 16 vCPUs (AMD EPYC, AMD EPYC 9755).", "HSE06-D3(BJ) single point in our DFT code, with a search for lower electronic states, 2 runs (85 atoms): 30 to 31 s each on one H100.", "ωB97M-V single point in our DFT code, with a search for lower electronic states (85 atoms): 105 s on one H100.", "rev-vdW-DF2 single points on 2 structures in our DFT code, with a search for lower electronic states (85 atoms): 410 s on 16 vCPUs (AMD EPYC 9755).", "RPBE single points on 2 structures in our DFT code, with a search for lower electronic states (85 atoms): 393 s on 16 vCPUs (AMD EPYC 9755).", "HSE06-D3(BJ) single points on 2 structures in our DFT code, with a search for lower electronic states (85 atoms): 55 s on one H100.", "ωB97M-V single points on 2 structures in our DFT code, with a search for lower electronic states (85 atoms): 170 s on one H100.", "r²SCAN+rVV10 force constants by finite differences in our DFT code, 3 runs (85 atoms): 2,214 to 3,938 s each on 16 vCPUs (AMD EPYC, AMD EPYC 9755).", "search for the lowest product with the learned potential PET-MAD and D3(BJ) (85 atoms): 357 s on 16 vCPUs (Intel Xeon)."]}